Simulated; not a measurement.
{"material": "amorphous SiO₂/largely crystalline HfO₂ with an oxide layer of 50% Hg and 50% La", "family": "dipole layers between amorphous silica and largely crystalline hafnia", "design": {"dopant": "La", "codopant": "Hg", "share": 50}, "added_cations_1e14_per_cm2": {"Hg": 3.63, "La": 3.63}, "method": "Learned potentials made this structure. NEP89 quenched the two films, and PET-MAD relaxed them, and then, with every mass set to 25 u, melted the middle of the stack at 5000 K, held it at 3200 K for 4.5 ps, cooled it to 1400 K in 9 ps and then to 100 K, and relaxed it. r²SCAN at 500 eV (PAW, Γ point, dipole correction) then relaxed it for up to 12 steps, towards 0.12 eV/Å. Atoms tagged 0 stayed where the potentials put them, and those tagged 2 moved as one body. The undoped stacks' and crystalline oxides' values were calculated beforehand in the DFT code, with the same PAW files. A threshold shift is the vacuum step of a blank, which is the same stack with a layer of HfO₂, less this stack's.", "check_against_measurements": "This method missed its check: for six elements, differences between mean shifts were 0.32 V off, where 0.25 was allowed and predicting no change gives 0.44. That supports a large change's direction, and not its size. The other quantities are unchecked. No measured shift was compared for Hg.", "limits": "There is no silicon channel, gate metal or fixed charge, and the layer was put at the interface by hand. The potentials have no explicit long-range electrostatics. PET-MAD's energies favour large dipoles more than r²SCAN's do, so it probably exaggerates differences between layers. The slab's free faces can set its gap. The melt's height is fixed by an assumed volume for each oxide, which the added thickness mostly repeats.", "note": "This is one small glass. Its step scatters from glass to glass by 0.6 to 1.2 V, depending on the layer, so only the mean of many is a prediction. A state's shares are as the DFT code divides it among the atoms, and another division would give other shares.", "zero_of_the_shifts": "The blank only adds HfO₂ to HfO₂, which should shift nothing, yet its vacuum step lies 0.26 ± 0.05 V from that of the stack with no layer, for an unknown cause. So the zero of these shifts is unsure by about that much, and those from the blank were mostly more negative than the measured ones.", "r2SCAN": {"vacuum_step_hafnia_less_silica_eV": -0.857, "slab_gap_eV": 1.656, "highest_filled_state_shares": {"O": 0.95, "Si": 0.0, "Hf": 0.05, "La": 0.0, "Hg": 0.0}, "lowest_empty_state_shares": {"O": 0.5, "Si": 0.01, "Hf": 0.04, "La": 0.01, "Hg": 0.43}, "threshold_shift_V": 0.123, "largest_force_left_eV_per_angstrom": 0.864, "dopants": {"Hg": {"effective_coordination_number": 2.75, "oxygen_bond_angstrom": 2.14, "share_of_its_oxygens_on_Si": 0.5, "share_of_its_oxygens_on_Hf": 0.5}, "La": {"effective_coordination_number": 4.9, "oxygen_bond_angstrom": 2.378, "share_of_its_oxygens_on_Si": 0.37, "share_of_its_oxygens_on_Hf": 0.68}}, "Si_O_Si_bridges": 41, "oxygens_on_one_Si": 14, "O_O_bonds": 0}, "structure_from_the_learned_potentials": {"cell_angstrom": [10.5, 10.5, 30.0], "elements": "O O Si O O O O O O O Si O O O Si Si O O Si Si O O Si Si O O Si O Si Si O Si Si Si Si Si O Si Si O Si O Si O O O O O Si O O O O O O Si O O O O O O O Si O O Si O O O O O O Hf Hf Hf O O O Hf O O O O O Hf O O O Hf Hf Hf O O O Hf O O O O O Hf O O O O O O O Hf O O O O Hf O Hf O O Hf Hf O O O Hf O O O O O Hf O Hf Hf Hf Hf O Hf O O O Hf O Hf O O O La La La O Hg O O O O Hg O O La Hg Hg", "tags": "101000101101001011110110100000111000111111111010111100001000001000010111221122212111221111121222212112122121221211111212211122222221111211122221111111111111111111", "positions_angstrom": [[8.483, 8.622, 10.411], [10.096, 2.97, 6.417], [1.103, 10.472, 11.798], [10.276, 7.886, 8.54], [8.275, 9.634, 7.896], [0.673, 5.413, 7.658], [8.046, 4.443, 10.84], [6.567, 9.819, 5.752], [1.242, 6.399, 10.084], [2.236, 9.435, 12.328], [7.968, 6.648, 6.766], [8.667, 4.493, 14.313], [10.433, 0.871, 7.961], [6.603, 4.826, 8.758], [4.187, 4.929, 12.48], [10.237, 1.318, 6.406], [5.454, 3.756, 16.611], [9.414, 2.161, 10.94], [8.017, 0.783, 15.612], [1.686, 5.103, 10.911], [8.426, 7.992, 5.91], [3.8, 1.774, 11.307], [9.17, 3.476, 15.399], [3.906, 7.888, 8.316], [3.484, 3.57, 13.071], [9.047, 0.356, 5.782], [1.273, 0.52, 8.792], [5.052, 3.951, 6.936], [8.095, 9.594, 6.284], [8.754, 8.41, 8.848], [6.694, 6.725, 10.836], [6.374, 9.961, 13.496], [3.157, 2.529, 10.021], [2.573, 0.771, 6.252], [4.541, 2.48, 7.387], [5.128, 10.182, 6.417], [6.259, 0.971, 12.951], [3.083, 1.972, 12.768], [7.665, 7.827, 11.589], [10.179, 10.153, 12.51], [6.637, 5.145, 10.398], [5.072, 9.32, 14.174], [6.706, 2.834, 16.997], [2.699, 4.061, 10.22], [2.775, 5.763, 11.981], [2.347, 10.496, 7.688], [6.95, 2.364, 18.542], [4.578, 6.407, 8.167], [9.466, 3.691, 10.46], [0.262, 4.382, 11.215], [5.298, 4.62, 11.246], [3.44, 1.314, 14.173], [7.896, 7.128, 8.335], [5.435, 1.147, 7.099], [3.135, 2.264, 6.591], [9.962, 4.317, 7.379], [8.521, 7.217, 12.774], [4.354, 2.448, 8.993], [2.32, 7.533, 8.077], [6.473, 6.124, 6.408], [8.878, 5.3, 6.656], [1.109, 0.936, 5.571], [4.091, 8.363, 9.843], [0.96, 6.769, 8.552], [9.624, 3.639, 8.826], [4.681, 8.892, 7.302], [5.628, 5.337, 7.559], [1.84, 1.92, 9.348], [3.78, 10.468, 5.493], [6.616, 8.954, 12.207], [1.565, 1.499, 12.318], [0.985, 10.213, 10.157], [5.734, 5.615, 22.497], [6.989, 2.113, 24.078], [8.5, 3.805, 19.218], [5.659, 2.216, 20.334], [8.457, 5.617, 22.683], [5.735, 2.114, 22.496], [5.697, 0.364, 24.453], [3.303, 7.363, 19.206], [5.695, 7.37, 24.452], [3.682, 7.494, 16.988], [6.265, 6.869, 16.185], [1.91, 7.349, 20.722], [0.442, 3.866, 24.444], [9.573, 7.366, 22.971], [8.912, 1.911, 14.852], [9.9, 7.302, 20.699], [10.047, 5.121, 18.648], [3.402, 0.253, 19.074], [0.578, 2.189, 20.438], [6.991, 9.112, 24.078], [4.54, 0.377, 20.854], [3.209, 2.116, 22.692], [5.738, 9.11, 22.495], [9.572, 3.865, 22.97], [0.443, 0.365, 24.445], [4.605, 9.077, 18.952], [8.459, 9.114, 22.684], [6.552, 1.488, 16.057], [7.06, 0.452, 20.391], [4.321, 7.368, 22.982], [9.853, 9.224, 18.81], [8.139, 7.364, 24.501], [2.884, 3.866, 24.504], [4.583, 7.316, 20.855], [5.696, 3.868, 24.453], [7.076, 7.357, 20.383], [8.136, 3.866, 24.497], [1.734, 9.114, 24.078], [7.103, 3.762, 20.669], [0.442, 7.365, 24.445], [1.917, 5.967, 18.651], [2.019, 8.982, 18.764], [5.976, 5.569, 20.347], [7.308, 5.353, 18.732], [4.621, 5.748, 16.736], [0.485, 5.61, 22.488], [4.308, 2.009, 18.794], [1.735, 5.613, 24.077], [6.991, 5.616, 24.078], [9.739, 3.93, 20.888], [9.791, 0.265, 20.863], [8.723, 0.324, 16.946], [9.572, 0.366, 22.972], [3.207, 9.118, 22.692], [2.883, 0.366, 24.507], [3.208, 5.617, 22.691], [0.482, 2.113, 22.49], [8.138, 0.364, 24.5], [4.323, 0.366, 22.984], [9.675, 2.087, 18.959], [8.571, 0.273, 19.0], [0.615, 9.021, 20.36], [6.088, 9.093, 20.343], [4.324, 3.868, 22.981], [7.143, 9.249, 18.47], [0.902, 5.326, 17.013], [4.702, 5.81, 18.717], [0.484, 9.111, 22.49], [8.455, 2.115, 22.684], [1.736, 2.115, 24.076], [2.881, 7.366, 24.506], [0.777, 5.568, 20.349], [10.379, 6.879, 16.586], [2.85, 4.776, 16.325], [0.153, 3.694, 16.026], [8.555, 7.27, 18.332], [3.477, 2.371, 16.12], [3.995, 8.129, 12.058], [7.566, 10.002, 14.68], [0.31, 9.58, 14.402], [4.635, 3.909, 20.896], [3.481, 0.246, 17.022], [1.742, 0.587, 20.133], [1.706, 3.759, 20.276], [7.886, 1.564, 11.997], [8.166, 3.545, 16.768], [4.809, 5.989, 13.496], [5.275, 9.146, 16.536], [1.162, 9.085, 16.735], [7.484, 6.364, 14.464]]}, "structure_after_r2SCAN": {"cell_angstrom": [10.5, 10.5, 30.0], "elements": "O O Si O O O O O O O Si O O O Si Si O O Si Si O O Si Si O O Si O Si Si O Si Si Si Si Si O Si Si O Si O Si O O O O O Si O O O O O O Si O O O O O O O Si O O Si O O O O O O Hf Hf Hf O O O Hf O O O O O Hf O O O Hf Hf Hf O O O Hf O O O O O Hf O O O O O O O Hf O O O O Hf O Hf O O Hf Hf O O O Hf O O O O O Hf O Hf Hf Hf Hf O Hf O O O Hf O Hf O O O La La La O Hg O O O O Hg O O La Hg Hg", "tags": "101000101101001011110110100000111000111111111010111100001000001000010111221122212111221111121222212112122121221211111212211122222221111211122221111111111111111111", "positions_angstrom": [[8.511, 8.572, 10.417], [10.096, 2.97, 6.417], [1.027, 10.308, 11.8], [10.276, 7.886, 8.54], [8.275, 9.634, 7.896], [0.673, 5.413, 7.658], [8.003, 4.294, 10.845], [6.567, 9.819, 5.752], [1.278, 6.367, 10.088], [2.058, 9.195, 12.384], [7.968, 6.648, 6.766], [8.544, 4.36, 13.82], [10.433, 0.871, 7.961], [6.603, 4.826, 8.758], [4.105, 4.74, 12.529], [10.237, 1.318, 6.406], [5.157, 3.54, 16.081], [9.455, 2.074, 10.878], [7.901, 0.599, 15.13], [1.674, 5.048, 10.91], [8.426, 7.992, 5.91], [3.681, 1.63, 11.242], [8.977, 3.282, 14.91], [3.906, 7.888, 8.316], [3.325, 3.405, 13.0], [9.047, 0.356, 5.782], [1.273, 0.52, 8.792], [5.052, 3.951, 6.936], [8.095, 9.594, 6.284], [8.754, 8.41, 8.848], [6.701, 6.596, 10.823], [6.194, 9.896, 13.138], [3.128, 2.493, 9.986], [2.573, 0.771, 6.252], [4.541, 2.48, 7.387], [5.128, 10.182, 6.417], [6.089, 0.883, 12.562], [3.001, 1.803, 12.71], [7.618, 7.757, 11.501], [10.045, 9.952, 12.412], [6.614, 5.024, 10.405], [4.899, 9.266, 13.847], [6.429, 2.629, 16.432], [2.724, 4.039, 10.229], [2.74, 5.653, 12.061], [2.347, 10.496, 7.688], [6.656, 2.182, 17.977], [4.578, 6.407, 8.167], [9.461, 3.618, 10.446], [0.244, 4.338, 11.208], [5.269, 4.558, 11.317], [3.45, 1.17, 14.096], [7.896, 7.128, 8.335], [5.435, 1.147, 7.099], [3.135, 2.264, 6.591], [9.962, 4.317, 7.379], [8.435, 7.235, 12.77], [4.354, 2.448, 8.993], [2.32, 7.533, 8.077], [6.473, 6.124, 6.408], [8.878, 5.3, 6.656], [1.109, 0.936, 5.571], [4.08, 8.419, 9.812], [0.96, 6.769, 8.552], [9.624, 3.639, 8.826], [4.681, 8.892, 7.302], [5.628, 5.337, 7.559], [1.79, 1.947, 9.322], [3.78, 10.468, 5.493], [6.444, 8.828, 11.932], [1.472, 1.303, 12.367], [1.018, 10.17, 10.15], [5.406, 5.324, 21.929], [6.661, 1.822, 23.51], [8.213, 3.58, 18.641], [5.423, 1.933, 19.773], [8.13, 5.326, 22.116], [5.407, 1.822, 21.928], [5.369, 0.073, 23.885], [3.038, 7.067, 18.683], [5.368, 7.079, 23.885], [3.442, 7.335, 16.362], [6.137, 6.843, 15.895], [1.606, 6.972, 20.187], [0.114, 3.574, 23.877], [9.246, 7.074, 22.403], [8.738, 1.753, 14.337], [9.567, 7.008, 20.102], [9.702, 4.991, 17.934], [3.037, -0.064, 18.668], [0.252, 1.952, 19.891], [6.663, 8.821, 23.51], [4.26, 0.106, 20.308], [2.882, 1.825, 22.124], [5.41, 8.819, 21.927], [9.244, 3.574, 22.402], [0.115, 0.074, 23.878], [4.319, 8.817, 18.438], [8.131, 8.823, 22.116], [6.406, 1.248, 15.549], [6.788, 0.229, 19.824], [3.994, 7.077, 22.415], [9.639, 8.936, 18.188], [7.811, 7.072, 23.933], [2.556, 3.574, 23.937], [4.272, 6.991, 20.296], [5.368, 3.576, 23.885], [6.742, 7.122, 19.82], [7.809, 3.574, 23.929], [1.406, 8.823, 23.51], [6.813, 3.477, 20.124], [0.114, 7.074, 23.878], [1.54, 5.833, 18.009], [1.792, 8.718, 18.407], [5.602, 5.27, 19.777], [6.956, 5.076, 18.208], [4.396, 5.613, 16.035], [0.157, 5.318, 21.921], [4.066, 1.584, 18.116], [1.408, 5.322, 23.509], [6.663, 5.324, 23.51], [9.454, 3.707, 20.286], [9.481, -0.044, 20.27], [8.641, 0.115, 16.42], [9.244, 0.075, 22.404], [2.879, 8.827, 22.124], [2.555, 0.075, 23.94], [2.88, 5.326, 22.123], [0.154, 1.822, 21.922], [7.81, 0.073, 23.932], [3.995, 0.075, 22.416], [9.365, 1.847, 18.411], [8.361, 0.0, 18.458], [0.295, 8.701, 19.83], [5.807, 8.888, 19.834], [3.996, 3.576, 22.413], [6.868, 9.07, 17.907], [0.703, 5.234, 16.355], [4.374, 5.554, 18.074], [0.156, 8.819, 21.922], [8.127, 1.823, 22.116], [1.408, 1.824, 23.509], [2.554, 7.074, 23.938], [0.44, 5.307, 19.754], [10.631, 7.059, 15.587], [2.53, 4.649, 15.822], [-0.048, 3.52, 15.539], [8.125, 7.046, 17.96], [3.019, 2.251, 15.998], [3.872, 8.027, 11.918], [7.459, 9.808, 14.219], [-0.335, 8.457, 13.788], [4.317, 3.604, 20.26], [2.662, -0.074, 16.594], [1.442, 0.355, 19.709], [1.374, 3.485, 19.496], [7.781, 1.436, 11.679], [7.891, 3.368, 16.198], [4.712, 5.612, 13.725], [5.146, 9.006, 16.175], [1.346, 8.807, 16.097], [7.349, 6.024, 14.339]]}, "run_times": ["melt and quench of 2 cells with the learned potential PET-MAD, 64 runs (162 atoms): 2,483 to 5,645 s each on 4 vCPUs (AMD EPYC, Intel Xeon).", "r²SCAN relaxation, 117 runs (162 atoms): 129 to 1,489 s each on 16 vCPUs (AMD EPYC, Intel Xeon).", "HSE06 single point, 3 runs (162 atoms): 426 to 849 s each on 16 vCPUs (AMD EPYC, Intel Xeon)."]}